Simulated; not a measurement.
{"property": "adsorption energy", "adsorbate": "BMe3", "adsorbate_name": "trimethylborane", "adsorbate_formula": "C3H9B", "surface": "bare Cu(111)", "series": ["Adsorption of compounds of B on bare Cu(111), changing the ligands", "Adsorption of the compounds MMe3 on bare Cu(111), changing the central atom M", "Adsorption of BMe3 on the close-packed faces of bare metals, changing the metal", "Adsorption of BMe3 on the metals, nitrides and oxides that meet in selective deposition, changing the surface"], "definition": "The energy of the slab with one adsorbate, less those of the relaxed clean slab and the free adsorbate, so that a negative one means binding. It has no zero-point, thermal or spin–orbit term.", "method": "Plane-wave PAW DFT, with a dipole correction and Gaussian smearing of 0.2 eV, extrapolated to none. r²SCAN+rVV10 relaxed the slabs at a cutoff of 570 eV with a shifted 2×2 mesh, and their energies are single points with a shifted 4×4 mesh. rev-vdW-DF2 and vdW-DF2 each relaxed the lowest structure and its references again, with no search of its own (so a looser form may be lower in it) and with the slab scaled to its own lattice, at 510 eV (570 for vdW-DF2). The free adsorbate is in a box, at Γ with 0.01 eV of smearing, relaxed from a conformer that the learned potential OrbMol chose. The DFT code's cutoffs are the middle of a smooth edge, and its single points have its search for lower electronic states. The slab's runs have no spin.", "slab": "The slab was cut from the bulk crystal, with 4 atomic layers. The lowest 2 are held at the bulk's places. Its cell has 64 Cu, and one adsorbate on one side, which is 1.14 per nm².", "search": "The learned potential PET-MAD with D3 and another learned potential proposed poses from 240 starts and 48 further moves. DFT took a few steps in 10 trials, and went on to relax 4. The search was for the whole molecule, and didn't look for its reactions, whose products may lie much lower. Starts were put in contact, so a barrier may lie between the gas and a structure here.", "known_errors": "Against 16 measured energies of NH₃ and small organic molecules on Cu, Ag, Au and Pt, r²SCAN+rVV10 failed our check. It missed them by 0.22 eV on average (31% of their mean), always binding too strongly, and changes between like cases by 0.22 eV (42%). The other methods' errors in the energies were 11% in rev-vdW-DF2, 34% in vdW-DF2 and 55% in RPBE (4 cases). None of those adsorbates had B. Against the RPA on its own structures, on Cu, Ru, Mo and TiN, r²SCAN+rVV10 bound molecules more strongly by 0.42 eV on average (44%, in 38 cases), and atoms and radicals by 0.45 eV (12%, in 17). rev-vdW-DF2 did so by 21% and 13%. In 70 random cases, two searches that were at least as thorough as this one differed by over 0.05 eV in five (by up to 1.2 eV, or about 50%), and in a sixth only one of them found a minimum with the molecule whole. So a lower structure is missed in a few per cent or more. In 25 cases, 1.3 to 2 times the area moved the energy by 0.02 eV on average (1%), and 0.19 at most. On ten metallic faces two more held layers moved CO's and O's energies by 0.06 eV on average (2%), and by 0.13 at most.", "adsorption_energy_eV": {"r²SCAN+rVV10": -0.49, "rev-vdW-DF2": -0.35, "vdW-DF2": -0.33}, "agreement": "The 3 functionals agree on the sign. They span 0.16 eV, or 33% of r²SCAN+rVV10's value.", "in_r²SCAN+rVV10": {"geometry": {"about": "A bond here is a distance within 0.4 Å of the sum of two covalent radii, or 0.3 Å with H.", "binding": "No atom of it is within bonding distance of the surface, and it has no ordinary hydrogen bond.", "pair_that_comes_nearest_to_a_bond_ang": {"adsorbate H to surface Cu": 2.68}, "height_of_its_lowest_B_over_the_outermost_Cu_ang": 3.06, "largest_move_in_the_slab_but_for_H_ang": {"Cu": 0.01}, "shortest_distance_to_its_periodic_images_ang": 6.13}, "parts_of_the_energy_eV": {"straining_the_slab": 0.0, "straining_the_adsorbate": 0.03, "between_its_periodic_images_without_the_slab": 0.0, "joining_the_two_in_those_shapes": -0.52}, "rVV10's_term_within_the_whole_eV": -0.36, "bader_charges_e": {"net_on_the_adsorbate's_atoms": -0.07}, "dipole_of_the_free_adsorbate_debye": 0.04, "work_function_clean_and_covered_eV": [4.93, 4.42], "d_band_centre_of_the_clean_site_from_the_fermi_level_eV": {"Cu": -2.61}, "structure": {"about": "In Å, from the slab's nearest atom, with z along the outward normal.", "cell_ang": [[10.07, 0.0, 0.0], [-5.035, 8.721, 0.0], [0.0, 0.0, 27.0]], "adsorbate": ["B 1.30 0.70 3.05", "C 2.32 -0.49 3.14", "H 2.61 -0.56 4.21", "H 3.26 -0.32 2.61", "H 1.92 -1.47 2.86", "C -0.24 0.42 3.14", "H -0.45 0.17 4.19", "H -0.89 1.25 2.87", "H -0.56 -0.47 2.58", "C 1.82 2.18 3.14", "H 1.72 2.48 4.20", "H 1.21 2.91 2.59", "H 2.87 2.33 2.87"], "nearest_atoms_of_the_slab": ["Cu 0.00 0.00 0.00", "Cu 1.26 2.18 0.00", "Cu 2.52 0.00 0.00", "Cu 3.78 2.18 -0.01", "Cu 1.26 -2.19 -0.01", "Cu -1.26 2.19 -0.01", "Cu -1.26 -2.18 -0.01", "Cu 5.04 0.00 -0.01", "Cu 0.00 4.36 -0.01", "Cu 3.78 -2.18 -0.01", "Cu 2.52 4.37 -0.01", "Cu -2.52 0.00 -0.01"]}}, "as_the_other_functionals_relaxed_it": {"rev-vdW-DF2": {"lattice_longer_by_percent": 1.3, "distance_from_its_H_to_Cu_ang": 2.82}, "vdW-DF2": {"lattice_longer_by_percent": 5.4, "distance_from_its_H_to_Cu_ang": 3.0}}, "orbital_levels_from_the_vacuum_eV": {"about": "An empty level within 1.2 eV of the vacuum is left out.", "r²SCAN+rVV10": {"free_adsorbate": {"highest_filled": -7.38}}}, "runs_below": "They are those on the slab with its adsorbate, and any that ran out of memory. The references' had like inputs, and are left out with their warnings. The first steps were stopped after six on purpose, which the DFT code can call a failure.", "run_times": ["relaxations with a learned potential, and not DFT (77 atoms): 22 s on one shared H100.", "search for poses with the learned potential PET-MAD-S 1.6.0 and D3 (77 atoms): 1,086 s on 16 vCPUs (AMD EPYC).", "r²SCAN+rVV10 first steps from several poses in the DFT code, 3 runs (77 atoms): 503 to 1,050 s each on 8 vCPUs (AMD EPYC).", "r²SCAN+rVV10 relaxation, 4 runs (77 atoms): 84 to 810 s each on 8 vCPUs (AMD EPYC).", "r²SCAN+rVV10 single point (77 atoms): 470 s on 16 vCPUs (AMD EPYC).", "rev-vdW-DF2 relaxation (77 atoms): 805 s on 8 vCPUs (AMD EPYC).", "rev-vdW-DF2 single point (77 atoms): 92 s on 16 vCPUs (AMD EPYC).", "vdW-DF2 relaxation (77 atoms): 255 s on 8 vCPUs (AMD EPYC).", "vdW-DF2 single point (77 atoms): 123 s on 16 vCPUs (AMD EPYC)."]}